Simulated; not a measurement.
{"formula": "Au2TiAl", "space_group": "Fm-3m", "property": "surface energy and work function", "of": {"face": "(1 1 0)", "termination": "Au2TiAl, with Au2TiAl at 2.27 Å beneath it as cut"}, "method": {"name": "r²SCAN on a slab", "program": "dft", "known_error": "In our r²SCAN tests, work functions were 0.2 eV too low on average and up to 0.7 (37 faces of 16 crystals), and five elements' mean surface energies within 21% of measurement; compounds' are untested."}, "notes": ["The surface stress is rough: in our test on one face of a metal, it went from 0.8 to 1.9 N/m with the mesh and the thickness.", "The cut breaks 13.8 Au–Al (2.78 Å), 13.8 Au–Au (3.21 Å), 13.8 Au–Ti (2.78 Å) and 13.8 Ti–Al (3.21 Å) bonds per nm², for the two new faces together.", "The slab is bare and stoichiometric. A learned potential (PET-OMat) chose its cut and starting positions, from which r²SCAN relaxed it. A reconstruction may have been missed, and no other thickness was tried.", "The values leave out spin–orbit coupling."], "values": {"surface_energy_J_per_m2": 1.37, "work_function_eV": 4.63, "tensile_surface_stress_averaged_over_directions_N_per_m": 3.0, "outer_atoms_move_out_from_slab_middle_A": {"Au": 0.02, "Ti": -0.07, "Al": -0.08}}, "structure": {"cell": {"a": 6.412}, "sites": [["Au", "8c", 0.25, 0.25, 0.25], ["Ti", "4a", 0, 0, 0], ["Al", "4b", 0.5, 0.5, 0.5]], "relaxed_in": "r²SCAN", "starting_structure": "a calculated one from the Materials Project", "slab": {"atoms": 28, "thickness_A": 15.9, "surface_cell": {"a": 4.53, "b": 6.41, "gamma": 90.0}}}, "ground_state": {"method": "r²SCAN", "program": "dft", "energy_above_hull_meV_per_atom": 41, "magnetic_order": "none"}, "run_times": {"this_property": ["The learned potential PET-OMat, first guess at the structure, which DFT may not use (4 atoms): 7 s on 4 vCPUs (Intel Xeon).", "The learned potential PET-OMat, screening and relaxations of candidate slabs, 3 runs (at most 112 atoms): from 24 s (1 face) to 2.3 min (8 faces) on 16 vCPUs, summing to 3.5 min.", "r²SCAN relaxation in a fixed cell, 3 runs (cell with vacuum): from 21 s (20 atoms, 64 k-points, 4 steps) to 39 s (28 atoms, 48 k-points, 5 steps) on 16 vCPUs (AMD EPYC), summing to 87 s.", "r²SCAN single point, 3 runs (cell with vacuum): from 21 s (20 atoms, 144 k-points) to 31 s (28 atoms, 108 k-points) on 16 vCPUs (AMD EPYC), summing to 78 s.", "r²SCAN single point (4 atoms, 3,024 k-points): 30 s on 4 vCPUs (AMD EPYC).", "r²SCAN single point, 5 runs: from 15 s (4 atoms, 2,592 k-points) to 94 s (32 atoms, 84 k-points, cell with vacuum) on 4 vCPUs, summing to 4.0 min.", "r²SCAN relaxation in a fixed cell (16 atoms, 64 k-points, cell with vacuum, 6 steps): 54 s on 4 vCPUs (Intel Xeon 6975P-C).", "r²SCAN relaxation in a fixed cell (32 atoms, 40 k-points, cell with vacuum, 5 steps): 5 s on one H100 GPU.", "Together these used 2.0 vCPU-hours and 5 s of an H100.", "These runs were for 5 cuts of its faces together."]}}